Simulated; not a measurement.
{"formula": "Ba2NiF6", "space_group": "Cmce", "property": "electric field gradients and quadrupole couplings", "method": {"name": "r²SCAN+U (U = 2.4 eV on Ni)", "program": "our DFT code", "known_error": "In our tests on 74 crystals, none a known magnet or with a U, 83 quadrupole couplings lay typically 10% from the measured ones, but small ones can be far off, and in four salts with nearly degenerate d orbitals Fe's Mössbauer splittings were mostly 1.6 to 3 times too large."}, "notes": ["The gradients are for atoms at rest. Vzz is the tensor's principal value of largest size. A coupling is the size of eQVzz/h, for the isotope's tabulated quadrupole moment Q (Stone, IAEA, INDC(NDS)-0833, 2021). A site's number counts its element's sites in the structure's order.", "The gradient at Ni is less sure than the known error says. In our repeats of gradients over 0.3 × 10²¹ V/m² that passed our other checks, our DFT code's and VASP's sizes differed by over a quarter at 17 of 48 sites of Ni and 12 of 44 of Ir, against 4% of all others.", "The gradients are those of the magnetic state, whose order, uneven filling of the orbitals or slight distortion can give a site a gradient or an asymmetry that the structure's symmetry forbids. Where it makes a site's atoms differ, the largest is given. An NQR line leaves out the hyperfine field of that order, which would split it.", "The remaining notes are on the crystal's structure and ground state.", "In our tests on five chlorides and bromides, the gap in r²SCAN with a U was up to 1.5 eV too narrow. We have tested no fluoride, whose gap may be several eV too narrow.", "r²SCAN+U can choose the wrong magnetic order, or give one to a crystal that really has none."], "caution": "The crystal's structure or ground state is in some doubt; see the notes after the results.", "structure": {"cell": {"a": 17.427, "b": 6.036, "c": 6.033}, "sites": [["Ba", "8d", 0.3405, 0, 0], ["Ni", "4a", 0, 0, 0], ["F", "8e", 0.25, 0.2463, 0.25], ["F", "16g", 0.0765, 0.1644, 0.8353]], "relaxed_in": "r²SCAN+U (U = 2.4 eV on Ni)", "starting_structure": "a calculated one from the Open Quantum Materials Database"}, "values": {"sites": {"Ba": {"Vzz_1e21_V_per_m2": -0.91, "asymmetry": 0.69, "Vzz_axis": "at 37° to its shortest bond (to F)", "isotope": "137Ba", "quadrupole_coupling_size_MHz": 5.22, "highest_NQR_line_MHz": 2.81}, "Ni": {"Vzz_1e21_V_per_m2": 19.0, "asymmetry": 0.0, "isotope": "61Ni", "quadrupole_coupling_size_MHz": 74.5, "highest_NQR_line_MHz": 37.3}, "F1": {"Vzz_1e21_V_per_m2": 0.68, "asymmetry": 0.17}, "F2": {"Vzz_1e21_V_per_m2": 6.89, "asymmetry": 0.23}}}, "ground_state": {"method": "r²SCAN+U", "program": "our DFT code", "energy_above_hull_meV_per_atom": 113, "magnetic_order": "ferromagnetic", "kind_of_order_is_decided_in_this_method": false}, "notes_on_the_results": {"notes": ["The remaining notes are on the crystal's structure and ground state.", "The crystal lies 113 meV per atom above another structure of this formula, one from our own calculations in space group P-3m1.", "Another structure of this formula, one from the Materials Project in space group I4/mmm, lies 107 meV per atom below the crystal.", "The magnetic order is undecided, since the lowest states are too close to rank with confidence.", "The electrons with a U may settle in several states, and this is the lowest that a search found in this cell."]}, "run_times": {"this_property": ["Our DFT code, r²SCAN+U single point with electric field gradients (18 atoms, 144 k-points, spin-polarised): 27 s on 16 vCPUs (AMD EPYC)."]}}